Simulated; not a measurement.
{"formula": "K2AuTaS4", "space_group": "Fddd", "property": "Bader charges", "method": {"name": "r²SCAN+rVV10, with Bader's analysis of the density", "program": "our DFT code", "known_error": "In our tests on over 100 crystals, our DFT code's and VASP's mean charges of an element differed by 0.01 e in the median, and by about 0.3 e at most, in perchlorates, where our DFT code's match a calculation with all the electrons."}, "notes": ["A Bader charge is not an oxidation state: in a salt it's usually smaller, and in an alloy it also counts how the atoms share the space.", "Our own script averages the atoms' charges, and gives any maximum of the density on a bond between two like atoms of a non-metal or metalloid to those atoms.", "The values leave out spin–orbit coupling.", "The remaining notes are on the crystal's structure and ground state.", "The gap in r²SCAN+rVV10 is typically 20 to 30% too narrow, by our tests."], "structure": {"origin_choice": 2, "cell": {"a": 5.795, "b": 13.072, "c": 22.484}, "sites": [["K", "16g", 0.125, 0.125, 0.443], ["Au", "8a", 0.125, 0.125, 0.125], ["Ta", "8b", 0.125, 0.125, 0.625], ["S", "32h", 0.0923, 0.2699, 0.9344]], "relaxed_in": "r²SCAN+rVV10", "starting_structure": "a calculated one, made by putting other elements into a structure from the Materials Project or the Crystallography Open Database and relaxing it with the learned potential PET-OMat"}, "values": {"mean_charges_e": {"K": 0.84, "Au": 0.02, "Ta": 1.98, "S": -0.92}, "mean_basin_volumes_Å3": {"K": 21.9, "Au": 25.4, "Ta": 13.8, "S": 32.5}}, "ground_state": {"method": "r²SCAN+rVV10", "program": "our DFT code", "energy_above_hull_meV_per_atom": 36, "magnetic_order": "none"}, "run_times": {"this_property": ["Our DFT code, r²SCAN+rVV10 single point with Bader charges (16 atoms, 120 k-points): 9 s on 16 vCPUs (AMD EPYC)."]}}